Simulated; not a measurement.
{"step": "SiH2Cl* → SiHCl* + H*", "face": "CsCl-type RuSi(110)", "about": "Part of a network of reactions for the thermal atomic layer deposition of RuSi on itself. The slab was cut from the crystal at rev-vdW-DF2's lattice (a = 2.931 Å), and is 6.3 Å thick, with its lowest 50% of atoms held and Ru and Si outermost. In rev-vdW-DF2 it had the lowest surface energy of 8 endings of 5 low-index faces that aren't polar, each in its smallest cell, at chemical potentials midway between those of the film's equilibria with its two neighbouring solids. In rev-vdW-DF2's tests of this slab with Cl, CO and an adatom, a finer k-mesh than the energies' moved an energy of adsorption by up to 0.03 eV (1.5%), a wider cell (where the site was the same) by 0.02 eV (1.1%), and more held layers by 0.04 eV (2.2%), where the percentages are of those energies' mean size. The film is taken to be this form of the crystal, though it may grow in another, or be amorphous.", "method": "Plane-wave PAW DFT in our DFT code. rev-vdW-DF2 made the structures and vibrations, from starts that learned potentials proposed, and r²SCAN+rVV10, optB88-vdW and RPBE are single points on those structures. optB88-vdW is close kin to rev-vdW-DF2, so their agreement shows little, and RPBE has no dispersion, so it binds large fragments too weakly. A star marks what is adsorbed. Each fragment is alone in its cell on a clean face, where a film that grows is crowded and rough. Energies are electronic, with no zero-point energy unless they say so. The slab is Ru32Si32, with its lowest 32 atoms held, in a cell of 0.97 nm² by 22.5 Å, with a dipole correction. Its k-mesh is 2×2 shifted for structures and 3×3 for energies, which are extrapolated from a Gaussian smearing of 0.2 eV. Each energy had a search for lower electronic states. rev-vdW-DF2's also tested for a magnet, and the other methods have spin only where it found one. Wavenumbers are with the slab held still, so by the reduced mass the stretch of a bond to one of its atoms is too low, by up to about half where that atom is much the lighter. Reactants and products are each at their lowest found, and apart, from runs that aren't among those timed here. Atoms count as bonded within 1.22 times the sum of their covalent radii plus 0.1 Å, and hollows of different stacking aren't told apart.", "search": "The learned potential PET-MAD began 18 scans and 40 guesses with the bonds half made, and refined the lowest, which it also tried at 24 other places. Another learned potential climbed from 32 copies of the lowest tops. DFT tried 1 of the lowest paths, and a lower one may exist. Moves between sites and conformers are taken to be faster than the step. One calculator jumped between all these structures, which is the likely cause of any warning on its trajectory's energy.", "known_errors": ["Against 15 barriers of small molecules on Ru, Rh, Ir and NiAl, derived from measurements (three are those of functionals that match molecular beams, one of them RPBE), the mean absolute error was 0.41 eV (46% of the mean size) in rev-vdW-DF2, 0.50 (55%) in r²SCAN+rVV10, 0.35 (39%) in optB88-vdW and 0.16 (18%) in RPBE. On average rev-vdW-DF2 put the 7 from the gas 0.56 eV (77%) too low, the 5 splittings on the surface 0.29 eV (31%) too low and the 3 recombinations 0.28 eV (22%) too high. In rev-vdW-DF2, 29 differences between them of over 0.2 eV (0.87 on average) were 58% off, and 86% had the right sign. So rev-vdW-DF2 missed our pass mark (0.2 eV and 25%, with differences under 50% off and 85% right in sign). RPBE met it. Trends between faces are barely tested. No measured case had a halogen, a precursor or a large ligand, or was on Mo or a silicide.", "A random 162 steps were searched again on PET-MAD alone, about three times as hard and from another seed. In rev-vdW-DF2 its top was over 0.1 eV lower (about 14% of a typical barrier) in 24, and that much higher in 11. Only 10 of the lower ones were converged saddles that lead to the products, and those were at most 0.5 eV lower.", "As a test of the program alone, VASP made r²SCAN+rVV10 single points on the same structures for 1099 steps of smaller fragments without spin. Its barriers differed from our DFT code's by a mean 0.004 eV (0.6% of their mean size), and by at most 0.03."], "outcome": "The top is a saddle that was converged on DFT's forces, with a negative curvature along its mode. DFT relaxations from its two sides gave the structures before and after it. Those could stop at 0.05 eV/Å, so either may be a shelf and no true minimum.", "top_above_the_reactants_eV": {"rev-vdW-DF2": 0.52, "r²SCAN+rVV10": 0.63, "optB88-vdW": 0.55, "RPBE": 0.58, "range": "0.11 eV, 19% of their mean size (0.11 eV without RPBE)"}, "reaction_energy_eV": {"rev-vdW-DF2": 0.22, "r²SCAN+rVV10": 0.29, "optB88-vdW": 0.22, "RPBE": 0.25, "range": "0.07 eV, 29% of their mean size (0.07 eV without RPBE)", "signs": "agree"}, "rates": {"about": "By transition-state theory, at kT/h over the highest in free energy of the top and the two sides, with no tunnelling, diffusion or count of equivalent paths. Where two fragments meet, a constant is per site, and is to be multiplied by both coverages. The adsorbate's atoms vibrate harmonically on a rigid slab, with imaginary modes and those under 50 cm⁻¹ raised to that, which understates the entropy of what is loosely bound.", "°C": [200, 300, 400], "forward": {"rev-vdW-DF2_zero_point_change_to_the_top_eV": -0.09, "rev-vdW-DF2_prefactor_over_the_top_at_300_°C_per_s": "2.4e+13", "log10_rate_constant_per_s": {"rev-vdW-DF2": [8.7, 9.6, 10.2], "r²SCAN+rVV10": [7.5, 8.6, 9.4], "optB88-vdW": [8.4, 9.3, 10.0], "RPBE": [8.1, 9.1, 9.8], "range": [1.2, 1.0, 0.8], "range_without_RPBE": [1.2, 1.0, 0.8]}}, "backward": {"rev-vdW-DF2_zero_point_change_to_the_top_eV": -0.05, "rev-vdW-DF2_prefactor_over_the_top_at_300_°C_per_s": "9.3e+12", "log10_rate_constant_per_s": {"rev-vdW-DF2": [10.2, 10.7, 11.1], "r²SCAN+rVV10": [9.7, 10.3, 10.8], "optB88-vdW": [9.9, 10.5, 10.9], "RPBE": [9.9, 10.5, 10.9], "range": [0.5, 0.4, 0.3], "range_without_RPBE": [0.5, 0.4, 0.3]}}}, "in_rev-vdW-DF2": {"apart": {"SiH2Cl*": "Si to 2 Ru; H to 1 Ru", "H*": "H to 1 Ru", "SiHCl*": "Si to 2 Ru and 1 Si"}, "along_the_path": {"before": {"eV_against_the_top_on_the_structures_mesh": -0.5, "parting_Si1–H3_Å": 1.75, "bonded": "Si to 2 Ru; H to 1 Ru"}, "top": {"eV_against_the_top_on_the_structures_mesh": 0.0, "parting_Si1–H3_Å": 3.51, "bonded": "Si to 2 Ru and 1 Si; H to 1 Ru"}, "after": {"eV_against_the_top_on_the_structures_mesh": -0.21, "parting_Si1–H3_Å": 4.51, "bonded": "Si to 2 Ru and 1 Si; H to 1 Ru"}}, "at_the_top": {"bonds_to_the_slab_Å": {"Si1–Ru(s)": [2.4, 2.48], "Si1–Si(s)": [2.86], "H3–Ru(s)": [1.69]}, "own_bonds_Å": {"Si1–H2": 1.5, "Si1–Cl4": 2.1}, "bader_charge_e": 0.06, "bader_charges_e": {"Si1": 1.57, "H2": -0.63, "H3": -0.15, "Cl4": -0.73}, "work_function_eV": {"clean": 5.14, "with_it": 5.41}, "d_band_centre_of_the_bonded_atoms_when_clean_eV": -1.33, "largest_move_of_a_slab_atom_Å": 0.14, "wavenumbers_cm-1": "472i 51 56 133 175 227 290 481 493 787 1576 2089", "structure_Å": "Si1 0.00 0.00 1.91; H2 -0.97 0.64 2.85; H3 -1.83 -2.93 1.27; Cl4 1.23 -1.03 3.27; Si(s) -1.77 1.05 -0.08; Ru(s) 0.85 1.04 -0.08; Ru(s) -0.83 -1.31 -0.02; Ru(s) -2.48 -3.66 -0.11"}}, "run_times": ["a search for a fragment's poses with the learned potential PET-MAD (68 atoms): 106 s on 16 vCPUs (AMD EPYC).", "a search for a step's saddles with the learned potential PET-MAD (68 atoms): 936 s on 16 vCPUs (AMD EPYC).", "rev-vdW-DF2 search for a saddle and its ends in our DFT code, with the learned potential PET-MAD choosing the steps (68 atoms): 248 s on 16 vCPUs (AMD EPYC).", "rev-vdW-DF2 relaxation of a slab in our DFT code (64 atoms): 22 s on 16 vCPUs (AMD EPYC).", "rev-vdW-DF2 single point on a slab in our DFT code, with a search for lower electronic states, 3 runs (64 to 68 atoms): 13 to 132 s each on 16 vCPUs (AMD EPYC).", "r²SCAN+rVV10 single point on a slab in our DFT code, with a search for lower electronic states, 2 runs (64 to 68 atoms): 57 to 82 s each on 16 vCPUs (AMD EPYC).", "optB88-vdW single point on a slab in our DFT code, with a search for lower electronic states, 2 runs (64 to 68 atoms): 24 to 25 s each on 16 vCPUs (AMD EPYC).", "RPBE single point on a slab in our DFT code, with a search for lower electronic states, 2 runs (64 to 68 atoms): 15 to 23 s each on 16 vCPUs (AMD EPYC).", "searches for saddles and their ends with a learned potential, and not DFT (68 atoms): 36 s on one shared H100.", "rev-vdW-DF2 force constants of an adsorbate by finite differences in our DFT code (68 atoms): 162 s on 16 vCPUs (AMD EPYC)."]}